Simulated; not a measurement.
{"formula": "C10H9BrO2", "space_group": "P-1", "property": "relaxed structure and formation energy", "method": {"name": "r²SCAN+rVV10", "program": "dft", "known_error": "On molecular and organic crystals with hydrogen in our tests, none with a Hubbard U, it put 14 formation energies 0.1 eV per atom below their measured enthalpies, and made volumes 5% too small, on average. Its competing phases and elements may have used any of our builds. Put on one zero, their energies agreed within 0.13 meV per atom in nine of ten, but about one magnetic run in fifty ended in another state."}, "notes": ["The hull is built from a list of measured and predicted phases of these elements, in the same method. Most of those were relaxed by a learned potential and then loosely by DFT, which in a few left the potential's cell as it was.", "The formation energy leaves out zero-point energy, which matters with so much hydrogen.", "The cohesive energy is relative to free atoms, and not to free molecules.", "An organic compound can lie far above the hull and still keep, since its bonds change only over high barriers.", "The groups are judged by their atoms' distances, and leave out bonds to metals.", "A label such as C1 counts that element's sites, in the structure's order.", "The formation energy is relative to graphite, H₂ molecules, O₂ molecules and solid Br₂.", "Our list of phases has no other structure of this formula, so none was compared.", "In a crystal of molecules, the gap in r²SCAN+rVV10 was typically 35 to 45% narrower than by G₀W₀ in our tests."], "values": {"formation_energy_eV_per_atom": -0.182, "energy_above_hull_meV_per_atom": 214, "cohesive_energy_eV_per_atom": 4.97, "band_gap_eV": 2.14, "gap_is_direct": false, "least_direct_gap_eV": 2.18, "density_g_per_cm3": 1.83, "volume_Å3_per_atom": 9.93, "magnetic_order": "none", "covalent_groups_of_non_metals_per_formula_unit": {"C10H9BrO2": 1}, "dimensions_of_bonding": 0, "is_polar": false, "nearest_neighbours_Å": {"H–O": 1.01, "C–H": 1.08, "C–O": 1.25, "C–C": 1.36, "C–Br": 1.9}, "neighbours": {"C1 and C10": "1 O at 1.25 to 1.33 Å and 2 C at 1.40 to 1.50 Å", "C2, C3, C5, C6 and C8": "1 H at 1.08 to 1.09 Å and 2 C at 1.36 to 1.45 Å (C–C–C 119 to 130°)", "C4": "3 H at 1.09 Å and 1 C at 1.50 Å", "C7": "3 C (1 at 1.41, 1 at 1.42 and 1 at 1.44 Å)", "C9": "2 C at 1.38 and 1.39 Å (121° apart) and 1 Br at 1.90 Å", "H1, H2, H3, H4, H6, H7, H8 and H9": "1 C at 1.08 to 1.09 Å", "H5": "1 O at 1.01 Å, facing 1 O at 1.61 Å (O–H···O 167°)", "O1": "1 C at 1.25 Å", "O2": "1 H at 1.01 Å and 1 C at 1.33 Å", "Br": "1 C at 1.90 Å"}, "lowest_mixture_of_other_formulas": [{"formula": "C", "share_of_atoms": 0.409}, {"formula": "(H3O)Br·2H2O", "space_group": "Cc", "share_of_atoms": 0.25, "formation_energy_eV_per_atom": -0.978, "structure_is_from": "the Materials Project"}, {"formula": "CH4", "space_group": "I-43m", "share_of_atoms": 0.227, "formation_energy_eV_per_atom": -0.258, "structure_is_from": "the Materials Project"}, {"formula": "(H3O)Br", "space_group": "R3m", "share_of_atoms": 0.114, "formation_energy_eV_per_atom": -0.827, "structure_is_from": "the Materials Project"}], "energy_above_that_mixture_meV_per_atom": 214}, "measured": ["Measured at 123 K: a = 5.862 Å, b = 7.750 Å, c = 10.960 Å, α = 106.43°, β = 104.55° and γ = 94.47° (Zonouzi et al., Acta Crystallographica E, 2009; COD 2221294). The relaxed volume is 4.2% smaller. In the measured cell, the relaxed fractional coordinates put every atom but H within 0.08 Å of its measured place, and every H within 0.25 Å. A measured place of H is often rough, above all where it was found with X-rays, which hardly see H and put it too near the atom that it is bonded to.", "Measured: volume 10.82 Å³/atom (150 K, diffraction).", "Measured: volume 10.47 Å³/atom (100 K, diffraction)."], "structure": {"cell": {"a": 5.714, "b": 7.629, "c": 10.878, "alpha": 106.1, "beta": 104.34, "gamma": 93.67}, "sites": [["C", "2i", 0.0038, 0.265, 0.0436], ["C", "2i", 0.1737, 0.9316, 0.1871], ["C", "2i", 0.1872, 0.867, 0.0601], ["C", "2i", 0.2227, 0.3416, 0.0124], ["C", "2i", 0.2682, 0.1131, 0.4188], ["C", "2i", 0.2898, 0.7143, 0.582], ["C", "2i", 0.3401, 0.0659, 0.3005], ["C", "2i", 0.365, 0.6687, 0.4667], ["C", "2i", 0.4121, 0.244, 0.5315], ["C", "2i", 0.4347, 0.8437, 0.699], ["H", "2i", 0.0119, 0.8803, 0.2092], ["H", "2i", 0.0962, 0.0446, 0.419], ["H", "2i", 0.117, 0.648, 0.5831], ["H", "2i", 0.1677, 0.4135, 0.9381], ["H", "2i", 0.2239, 0.7988, 0.8084], ["H", "2i", 0.2527, 0.5663, 0.377], ["H", "2i", 0.3187, 0.2307, 0.9705], ["H", "2i", 0.3408, 0.9144, 0.0308], ["H", "2i", 0.3452, 0.4368, 0.1028], ["O", "2i", 0.012, 0.6831, 0.8399], ["O", "2i", 0.3659, 0.8863, 0.8111], ["Br", "2i", 0.3019, 0.3081, 0.6871]], "relaxed_in": "r²SCAN+rVV10", "before_relaxation": {"source": "a measured one from the Crystallography Open Database", "space_group": "P-1", "cell": {"a": 5.862, "b": 7.75, "c": 10.96, "alpha": 106.43, "beta": 104.55, "gamma": 94.47}, "sites": [["C", "2i", 0.0023, 0.2671, 0.046], ["C", "2i", 0.1709, 0.9306, 0.1848], ["C", "2i", 0.1864, 0.8641, 0.061], ["C", "2i", 0.2237, 0.3416, 0.0192], ["C", "2i", 0.2674, 0.1133, 0.4178], ["C", "2i", 0.2974, 0.7178, 0.5796], ["C", "2i", 0.3383, 0.0659, 0.3008], ["C", "2i", 0.3699, 0.6715, 0.4652], ["C", "2i", 0.4106, 0.2417, 0.5309], ["C", "2i", 0.4405, 0.8456, 0.6967], ["H", "2i", 0.0297, 0.8827, 0.1996], ["H", "2i", 0.1188, 0.0559, 0.4185], ["H", "2i", 0.1468, 0.6611, 0.5782], ["H", "2i", 0.1786, 0.4032, 0.9521], ["H", "2i", 0.256, 0.819, 0.807], ["H", "2i", 0.2722, 0.5828, 0.3862], ["H", "2i", 0.3071, 0.2412, 0.9868], ["H", "2i", 0.3269, 0.9042, 0.0418], ["H", "2i", 0.3292, 0.4287, 0.1014], ["O", "2i", 0.018, 0.6799, 0.8404], ["O", "2i", 0.3724, 0.8898, 0.809], ["Br", "2i", 0.3018, 0.3062, 0.685]]}}, "notes_on_the_results": {"notes": ["DFT reaches this structure both by itself and after a learned potential has taken the relaxation's first steps. No distortion of lower symmetry was looked for, except any that an order of spins or orbitals brings, so the crystal may be unstable against one.", "The strongest bonds, judged by their lengths, form separate C₁₀H₉O₂Br groups, and the shortest contact between those is H–O at 1.61 Å. Between atoms other than H it is O–O at 2.60 Å.", "No moments survive from a start with parallel spins.", "The band gap is indirect, from the zone-boundary point k = (0, 0.5, −0.5) to the zone-boundary point k = (0.5, 0, −0.5). The least direct gap lies at the zone-boundary point k = (0.5, 0, −0.5). Here k is in the reciprocal axes of the conventional cell."]}, "run_times": {"relaxation_and_ground_state": ["The learned potential PET-MAD, first guess at the structure, which DFT may not use (44 atoms): 27 s on 4 vCPUs (AMD EPYC).", "r²SCAN+rVV10 single point, 2 runs (44 atoms, 24 k-points, spin-polarised): 11 to 12 s each on 16 vCPUs (AMD EPYC).", "r²SCAN+rVV10 relaxation, 5 runs (44 atoms): from 7 s (24 k-points, 2 steps) to 38 s (24 k-points, 17 steps) on 16 vCPUs (AMD EPYC), summing to 98 s.", "r²SCAN+rVV10 single point with band energies, 3 runs (44 atoms, 24 k-points): from 7 s (bands at 15 k-points) to 19 s (bands at 117 k-points) on 16 vCPUs (AMD EPYC), summing to 37 s.", "Together these used 44 vCPU-minutes."]}}